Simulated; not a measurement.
{"formula": "K2OsBr6", "space_group": "C2/m", "property": "Bader charges", "method": {"name": "r²SCAN+rVV10, with Bader's analysis of the density", "program": "our DFT code", "known_error": "In our tests on over 100 crystals, our DFT code's and VASP's mean charges of an element differed by 0.01 e in the median, and by about 0.3 e at most, in perchlorates, where our DFT code's match a calculation with all the electrons."}, "notes": ["Sites are numbered by element in the order of the structure's list, and are given only where an element's atoms differ by 0.05 e or more.", "A Bader charge is not an oxidation state: in a salt it's usually smaller, and in an alloy it also counts how the atoms share the space.", "Our own script averages the atoms' charges, and gives any maximum of the density on a bond between two like atoms of a non-metal or metalloid to those atoms.", "The values leave out spin–orbit coupling.", "The remaining notes are on the crystal's structure and ground state.", "Without a U, the gap in r²SCAN+rVV10 of a compound with moments on an open d shell can be several times too narrow.", "The magnetic orders were compared without spin–orbit coupling, which is strong on Os, and can change which is lowest.", "r²SCAN+rVV10 can choose the wrong magnetic order, or give one to a crystal that really has none."], "caution": "The crystal's structure or ground state is in some doubt; see the notes after the results.", "structure": {"cell": {"a": 12.057, "b": 7.379, "c": 7.605, "beta": 128.09}, "sites": [["K", "4i", 0.2485, 0, 0.7353], ["Os", "2a", 0, 0, 0], ["Br", "4i", 0.2559, 0, 0.303], ["Br", "8j", 0.03, 0.2386, 0.798]], "relaxed_in": "r²SCAN+rVV10", "starting_structure": "a calculated one from the Open Quantum Materials Database"}, "values": {"mean_charges_e": {"K": 0.87, "Os": 1.13, "Br": -0.48}, "charges_of_unlike_sites_e": {"Br1": -0.43, "Br2": -0.5}, "mean_basin_volumes_Å3": {"K": 22.0, "Os": 15.4, "Br": 34.5}}, "ground_state": {"method": "r²SCAN+rVV10", "program": "our DFT code", "energy_above_hull_meV_per_atom": 0, "magnetic_order": "antiferromagnetic"}, "notes_on_the_results": {"notes": ["The remaining notes are on the crystal's structure and ground state.", "By the formula's charges, its Os has four 5d electrons, and in an octahedron spin–orbit coupling usually leaves such an ion with no moment (J = 0). So the real crystal may well have no moments on Os, and no order of them. In our tests K₂OsBr₆ and Ba₂YIrO₆ kept their moments even with the coupling, though both are really non-magnetic (Warzanowski et al., doi:10.1103/PhysRevB.108.125120, 2023; and Hammerath et al., arXiv:1707.06027, 2017)."]}, "run_times": {"this_property": ["Our DFT code, r²SCAN+rVV10 single point with Bader charges (18 atoms, 72 k-points, spin-polarised): 66 s on 16 vCPUs (Intel Xeon)."]}}